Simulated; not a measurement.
{"formula": "Si3N4", "crystal": "β-Si3N4", "space_group": "P6_3/m", "property": "how much a point defect lowers the lattice thermal conductivity", "of": {"defect": "O on N's site", "site": "2c (0.3333, 0.6667, 0.25)", "charge": 1, "unpaired_electrons": 0, "guest's_distance_from_that_site_in_r²SCAN_Å": 0.0, "masses_amu": {"O": 16.0, "N": 14.0}, "1e20_per_cm3_as_percent_of_the_atoms": 0.1}, "series": ["Defects on N's site in β-Si3N4, at a charge of +1, as scatterers of heat", "O on N's site in β-Si3N4, at each charge, as a scatterer of heat", "O on N's site in different crystals, at a charge of +1, as a scatterer of heat"], "method": {"programs": "VASP 6.6.1 for the forces, phono3py 4.13 for three-phonon scattering and the Boltzmann equation, FourPhonon 1.3 for four-phonon scattering, and our own scripts for the sum over the three lowest branches, isotope scattering (by Tamura's formula), relaxations, force constants and T-matrix", "steps": ["The defect's spin and starting structure were taken from a separate search of ours in VASP, among several structures. By that search's energies in r²SCAN, set against HSE06's band edges, this is its stable charge for Fermi levels from 0 to 4 eV above the valence-band top, in a gap of 5.77 eV.", "It was relaxed in r²SCAN in supercells of 84 and 210 sites, and from r²SCAN's structure in HSE06 and in PBEsol in 84, each at that method's own lattice constants, in a uniform background charge. Its distances and stretching constants are given for the large supercell in r²SCAN, and for the small one in the other two.", "In each of those, force constants were calculated for the guest and its first neighbours, and for any far-moved or spin-bearing atoms and their neighbours, by moves of ±0.02 Å, with symmetry used for equivalent atoms. In r²SCAN's small supercell that was done for the nearest 21 atoms, out to about the second neighbours, and every method takes the outer ones' part from there. HSE06 and PBEsol take the change from the small supercell to the large one from r²SCAN. Further out, to about 9 Å, the change in the force constants comes from the defect's strain and the pure crystal's third-order constants.", "Each phonon's rate of scattering is the T-matrix's, which holds to all orders for one defect in an endless crystal (after Mingo and others, 2010). It's averaged over the defect's orientations, multiplied by the concentration, and added to the phonon's other rates. A rate that is given for a frequency is a weighted mean over the phonons within about 12% of it, each scaled to it as the fourth power (or within about 20% and as the square, for the pure crystal's). So near a sharp resonance it can be far from the rate at that very frequency. Mass and bonds interfere, so their separate parts don't add up to the whole. A resonance here is a frequency at which one scattering channel's phase shift rises through an odd multiple of π/2, where that channel scatters as strongly as it can. It may be sharp or very broad, and is counted only if the shift goes on by at least 0.1π before it falls back. The shifts are found with the crystal's spectrum smoothed over about 0.2% of its highest frequency, so a resonance that needs a sharper feature of that spectrum, such as a flat band's edge, isn't counted. In 200 tests on coarser grids of frequencies and wavevectors, 96% gave the same result within 3%. In the others the lowest resonance moved by up to 60%, or was found on only one grid.", "The pure crystal was relaxed in each method, at 0 K and with no thermal expansion. HSE06's was relaxed in r²SCAN with the hybrid's change in the forces and stress added, as found in a supercell of 84 atoms.", "Its harmonic force constants come from moving each atom by ±0.02 Å, in r²SCAN in a supercell of 210 atoms. HSE06's and PBEsol's are those, plus the method's own difference from r²SCAN in 84 atoms. Each supercell has one k-point, away from Γ, and a cutoff of 420 eV. The dipoles' long-range part has VASP's Born charges in PBEsol, and the electronic permittivity in r²SCAN from our DFT code. It's multiplied by 1.01 in HSE06 and 0.93 in PBEsol, as fitted to their distant force constants.", "Its third- and fourth-order constants were fitted to the forces in small, randomly shaken supercells, in r²SCAN and in PBEsol. HSE06 has no fit of its own. It takes r²SCAN's, with the third order multiplied by 1.01, the ratio of the two methods' cubic forces in one shaken supercell.", "The conductivity is the lattice's alone, with three-phonon, four-phonon and natural isotope scattering, and is a mean over directions unless one is named. Relaxation times were summed over a mesh of 1,701 wavevectors, except in the three lowest branches, which our own script summed over 6,000 distinct ones that crowd towards Γ. There the three- and four-phonon rates are interpolated, with the three-phonon ones near Γ calculated on meshes two and four times as fine. For longer waves than were calculated, both are taken to fall as the square of the frequency. What the full solution of the Boltzmann equation adds to the relaxation times' result was taken from a mesh of 275 wavevectors, and the tunnelling between branches was added."], "known_error": "This method missed our pass mark against measurements at 300 K. For 11 impurities that give few free carriers, r²SCAN's added thermal resistivity is typically off by a factor of 1.6, either way, where the mark was 1.5. The worst three are off by 2.5 to 3, and the conductivity itself typically by 22%. Of 21 pairs of their samples that differ clearly, 15 are in the right order. A twelfth impurity gave no result. It's much worse for dopants that give free carriers. For five in Si, 3C-SiC and GaN, the measured added resistivity is typically four times r²SCAN's, and can be far more, probably because the carriers' own scattering is left out. So these values aren't those of a crystal with that many free carriers. The change in the force constants is cut off beyond the nearest atoms, in every method alike. Against r²SCAN's own forces for a frozen sound wave, on ten dopants, that put the bonds' part of the scattering off by about 10% in the middle of the acoustic band, and by a typical factor of 1.5 (2.7 at worst) at the lowest frequencies tested, either way. Against published calculations of 12 defects, r²SCAN's added resistivity is within 40% for nine. For three shallow dopants it's about two to four times smaller than theirs, which we haven't explained."}, "results": {"r²SCAN": {"mean_conductivity_at_300_K_without_free_carriers_W_per_m_K": {"pure": 208, "1e17 per cm³": 208, "1e18 per cm³": 208, "1e19 per cm³": 206, "1e20 per cm³": 190, "1e21 per cm³": 134}, "defects_per_cm3_that_lower_it_by": {"a tenth": 1.2e+20, "half": "over 1e21"}, "with_1e20_defects_per_cm3": {"fall_at_300_K_percent": 8.7, "added_thermal_resistivity_at_300_K_m_K_per_kW": 0.46, "conductivity_at_300_K_with_part_of_the_scattering_W_per_m_K": {"the change of mass alone": 206, "the change of the bonds alone": 191}, "other_conductivities_W_per_m_K": {"across c, at 300 K": {"pure": 143, "with_defects": 133}, "along c, at 300 K": {"pure": 337, "with_defects": 305}, "at 200 K": {"pure": 395, "with_defects": 340}, "at 400 K": {"pure": 137, "with_defects": 129}, "at 600 K": {"pure": 80.8, "with_defects": 77.8}, "with boundaries that limit free paths to 20 nm, at 300 K": {"pure": 25.1, "with_defects": 23.6}, "with boundaries that limit free paths to 100 nm, at 300 K": {"pure": 66.8, "with_defects": 60.5}, "with boundaries that limit free paths to 1000 nm, at 300 K": {"pure": 143, "with_defects": 128}}, "below_which_half_of_the_heat_is_carried_by_relaxation_times_at_300_K": {"frequency_THz": {"pure": 5.0}, "free_path_nm": {"pure": 260}}, "mean_scattering_rates_of_phonons_at_300_K_per_ns": {"2 THz": {"by_the_defects": 0.021, "by_their_mass_alone": 0.00064, "by_their_bonds_alone": 0.02, "in_the_pure_crystal": 5.8}, "3 THz": {"by_the_defects": 0.35, "by_their_mass_alone": 0.0044, "by_their_bonds_alone": 0.36, "in_the_pure_crystal": 13}, "4 THz": {"by_the_defects": 0.32, "by_their_mass_alone": 0.0091, "by_their_bonds_alone": 0.31, "in_the_pure_crystal": 17}, "6 THz": {"by_the_defects": 3.8, "by_their_mass_alone": 0.072, "by_their_bonds_alone": 3.5, "in_the_pure_crystal": 37}, "8 THz": {"by_the_defects": 14, "by_their_mass_alone": 0.42, "by_their_bonds_alone": 13, "in_the_pure_crystal": 52}, "12 THz": {"by_the_defects": 23, "by_their_mass_alone": 4.3, "by_their_bonds_alone": 19, "in_the_pure_crystal": 86}}}, "lowest_resonance": "none up to 14 THz, below which over 90% of the pure crystal's heat is carried", "the_guest's_neighbours": [{"to": "3 Si", "distance_Å": 1.8, "stretching_constant_eV_per_Å2": 5.0}], "N's_neighbours_in_the_pure_crystal": [{"to": "3 Si", "distance_Å": 1.73, "stretching_constant_eV_per_Å2": 16.2}], "principal_stiffnesses_against_moving_that_atom_alone_eV_per_Å2": {"O": [10.3, 21.8, 21.8], "N in the pure crystal": [10.6, 39.2, 39.2]}}, "HSE06": {"mean_conductivity_at_300_K_without_free_carriers_W_per_m_K": {"pure": 207, "1e17 per cm³": 207, "1e18 per cm³": 207, "1e19 per cm³": 205, "1e20 per cm³": 189, "1e21 per cm³": 133}, "defects_per_cm3_that_lower_it_by": {"a tenth": 1.2e+20, "half": "over 1e21"}, "with_1e20_defects_per_cm3": {"fall_at_300_K_percent": 8.7, "added_thermal_resistivity_at_300_K_m_K_per_kW": 0.46, "conductivity_at_300_K_with_part_of_the_scattering_W_per_m_K": {"the change of mass alone": 206, "the change of the bonds alone": 190}, "other_conductivities_W_per_m_K": {"across c, at 300 K": {"pure": 143, "with_defects": 132}, "along c, at 300 K": {"pure": 336, "with_defects": 303}, "at 200 K": {"pure": 391, "with_defects": 336}, "at 400 K": {"pure": 137, "with_defects": 129}, "at 600 K": {"pure": 81.0, "with_defects": 78.0}, "with boundaries that limit free paths to 20 nm, at 300 K": {"pure": 25.3, "with_defects": 23.9}, "with boundaries that limit free paths to 100 nm, at 300 K": {"pure": 67.2, "with_defects": 61.0}, "with boundaries that limit free paths to 1000 nm, at 300 K": {"pure": 143, "with_defects": 128}}, "below_which_half_of_the_heat_is_carried_by_relaxation_times_at_300_K": {"frequency_THz": {"pure": 5.0}, "free_path_nm": {"pure": 260}}, "mean_scattering_rates_of_phonons_at_300_K_per_ns": {"2 THz": {"by_the_defects": 0.02, "by_their_mass_alone": 0.00063, "by_their_bonds_alone": 0.019, "in_the_pure_crystal": 6.0}, "3 THz": {"by_the_defects": 0.34, "by_their_mass_alone": 0.0044, "by_their_bonds_alone": 0.34, "in_the_pure_crystal": 13}, "4 THz": {"by_the_defects": 0.31, "by_their_mass_alone": 0.0091, "by_their_bonds_alone": 0.31, "in_the_pure_crystal": 17}, "6 THz": {"by_the_defects": 3.8, "by_their_mass_alone": 0.072, "by_their_bonds_alone": 3.6, "in_the_pure_crystal": 37}, "8 THz": {"by_the_defects": 14, "by_their_mass_alone": 0.43, "by_their_bonds_alone": 13, "in_the_pure_crystal": 53}, "12 THz": {"by_the_defects": 21, "by_their_mass_alone": 4.3, "by_their_bonds_alone": 19, "in_the_pure_crystal": 86}}}, "lowest_resonance": "none up to 14 THz, below which over 90% of the pure crystal's heat is carried", "the_guest's_neighbours": [{"to": "3 Si", "distance_Å": 1.8, "stretching_constant_eV_per_Å2": 5.1}], "N's_neighbours_in_the_pure_crystal": [{"to": "3 Si", "distance_Å": 1.73, "stretching_constant_eV_per_Å2": 16.6}], "principal_stiffnesses_against_moving_that_atom_alone_eV_per_Å2": {"O": [10.4, 22.3, 22.3], "N in the pure crystal": [10.7, 40.0, 40.0]}}, "PBEsol": {"mean_conductivity_at_300_K_without_free_carriers_W_per_m_K": {"pure": 165, "1e17 per cm³": 165, "1e18 per cm³": 165, "1e19 per cm³": 163, "1e20 per cm³": 152, "1e21 per cm³": 107}, "defects_per_cm3_that_lower_it_by": {"a tenth": 1.3e+20, "half": "over 1e21"}, "with_1e20_defects_per_cm3": {"fall_at_300_K_percent": 8.0, "added_thermal_resistivity_at_300_K_m_K_per_kW": 0.53, "conductivity_at_300_K_with_part_of_the_scattering_W_per_m_K": {"the change of mass alone": 163, "the change of the bonds alone": 152}, "other_conductivities_W_per_m_K": {"across c, at 300 K": {"pure": 113, "with_defects": 106}, "along c, at 300 K": {"pure": 267, "with_defects": 243}, "at 200 K": {"pure": 306, "with_defects": 265}, "at 400 K": {"pure": 110, "with_defects": 104}, "at 600 K": {"pure": 65.5, "with_defects": 63.3}, "with boundaries that limit free paths to 20 nm, at 300 K": {"pure": 23.3, "with_defects": 22.1}, "with boundaries that limit free paths to 100 nm, at 300 K": {"pure": 59.0, "with_defects": 54.0}, "with boundaries that limit free paths to 1000 nm, at 300 K": {"pure": 118, "with_defects": 107}}, "below_which_half_of_the_heat_is_carried_by_relaxation_times_at_300_K": {"frequency_THz": {"pure": 4.9}, "free_path_nm": {"pure": 210}}, "mean_scattering_rates_of_phonons_at_300_K_per_ns": {"2 THz": {"by_the_defects": 0.032, "by_their_mass_alone": 0.00078, "by_their_bonds_alone": 0.032, "in_the_pure_crystal": 7.8}, "3 THz": {"by_the_defects": 0.4, "by_their_mass_alone": 0.0048, "by_their_bonds_alone": 0.4, "in_the_pure_crystal": 17}, "4 THz": {"by_the_defects": 0.39, "by_their_mass_alone": 0.01, "by_their_bonds_alone": 0.37, "in_the_pure_crystal": 21}, "6 THz": {"by_the_defects": 4.8, "by_their_mass_alone": 0.081, "by_their_bonds_alone": 4.5, "in_the_pure_crystal": 45}, "8 THz": {"by_the_defects": 14, "by_their_mass_alone": 0.46, "by_their_bonds_alone": 14, "in_the_pure_crystal": 66}, "12 THz": {"by_the_defects": 26, "by_their_mass_alone": 3.9, "by_their_bonds_alone": 21, "in_the_pure_crystal": 110}}}, "lowest_resonance": "none up to 13 THz, below which over 90% of the pure crystal's heat is carried", "the_guest's_neighbours": [{"to": "3 Si", "distance_Å": 1.8, "stretching_constant_eV_per_Å2": 5.3}], "N's_neighbours_in_the_pure_crystal": [{"to": "3 Si", "distance_Å": 1.73, "stretching_constant_eV_per_Å2": 16.2}], "principal_stiffnesses_against_moving_that_atom_alone_eV_per_Å2": {"O": [9.0, 20.9, 20.9], "N in the pure crystal": [9.2, 37.8, 37.8]}}}, "agreement": "At 300 K, 1e20 of these defects per cm³ lower the mean conductivity by 8.7% in r²SCAN, 8.7% in HSE06 and 8% in PBEsol. So the methods agree closely on the added resistivity, whose largest value is 1.16 times the smallest. Beside that of the N that it replaces, the guest's mean stiffness is 39% lower in r²SCAN, 39% lower in HSE06 and 40% lower in PBEsol. In every method the change of the bonds alone scatters more than that of mass. None of them has a resonance in the range that was searched.", "structure": {"host": {"cell_in_Å": {"r²SCAN": {"a": 7.605, "c": 2.906}, "HSE06": {"a": 7.598, "c": 2.902}, "PBEsol": {"a": 7.626, "c": 2.911}}, "sites_in_r²SCAN": [["Si", "6h", 0.1754, 0.406, 0.25], ["N", "2c", 0.3333, 0.6667, 0.25], ["N", "6h", 0.3303, 0.299, 0.25]], "starting_structure": "a measured one from the Crystallography Open Database"}, "the_guest's_place_in_r²SCAN_as_fractions_of_the_cell": [0.333, 0.667, 0.25], "nearby_atoms_in_r²SCAN_in_Å_from_the_guest_with_x_along_a_and_y_in_the_plane_of_a_and_b": [["O", 0.0, 0.0, 0.0], ["Si", -0.22, -1.79, 0.0], ["Si", -1.44, 1.08, 0.0], ["Si", 1.66, 0.71, 0.0], ["N", 1.38, -2.39, 0.0], ["N", -2.76, 0.0, 0.0], ["N", 1.38, 2.39, 0.0], ["N", 2.41, 0.21, 1.45], ["N", -1.02, -2.19, 1.45], ["N", -1.39, 1.98, 1.45], ["N", 2.41, 0.21, -1.45], ["N", -1.02, -2.19, -1.45], ["N", -1.39, 1.98, -1.45], ["N", 0.0, 0.0, -2.87], ["N", 0.0, 0.0, 2.87]]}, "notes": {"on all the methods": ["These values are for this defect alone, spread at random, with no clusters or precipitates. The higher concentrations may be far more than the crystal can dissolve.", "A charged defect comes with free carriers or with other defects that balance its charge, and their own scattering is left out, as is any heat that carriers conduct. For a shallow dopant, the free carriers can scatter more than the dopant does.", "The charge's pull on the ions is included only within the supercell. In 16 tests in r²SCAN, carrying it on to 11 Å by Coulomb's law typically raised the added resistivity by about 10% (from −4 to +21%), so it's probably a little low here, unless other charges screen that pull. The rates at the lowest frequencies typically rose by half, and at most nearly threefold, while some others fell. In 56 more tests it moved the lowest resonance by over 10% in about a tenth, and at most by a factor of two.", "Spin–orbit coupling is left out.", "In r²SCAN, the added resistivity at 1e20 per cm³ changes by 0.72% without the finest mesh of wavevectors, by relaxation times, and by 3.5% if the second neighbours' own force constants come from the strain alone.", "Our conductivity of pure β-Si3N4 is about twice the measured one in r²SCAN and HSE06, and 1.5 times in PBEsol. Li and others (1999) found 69 W/(m K) across c and 180 along it, in single grains of a ceramic, and Tatsumi, Togo and Tanaka (arXiv:1612.08480), who quote that, calculated nearly the same. We haven't explained the gap, though fresh force constants in PBEsol gave our own value again within 5%. So our conductivities, and the shares by which defects lower them, may be much too high.", "The pure crystal's own force constants and scattering rates were calculated once beforehand, in 600 core-hours, which the runs below leave out.", "VASP prints its BRMIX warning once in a charged cell's first, rough run, since that starts from neutral atoms' density. That one is harmless."]}, "run_times": ["r²SCAN relaxation in VASP (84 atoms): 218 s on 16 vCPUs (AMD EPYC).", "r²SCAN force constants in VASP (84 atoms): 1,591 s on 16 vCPUs (AMD EPYC).", "the change in the force constants, and the supercell's stability, 4 runs: 1 to 2 s each on 4 vCPUs (AMD EPYC, Intel Xeon).", "r²SCAN relaxation in VASP (210 atoms): 528 s on 32 vCPUs (Intel Xeon).", "r²SCAN force constants in VASP, 2 runs (210 atoms): 955 to 1,108 s each on 32 vCPUs (AMD EPYC, Intel Xeon).", "the T-matrix, and the Boltzmann equation in phono3py, 3 runs: 159 to 205 s each on 16 vCPUs (AMD EPYC).", "the scattering's phase shifts, for any resonances, 3 runs: 83 to 99 s each on 16 vCPUs (AMD EPYC).", "HSE06 relaxation in VASP (84 atoms): 336 s on 16 vCPUs (AMD EPYC).", "HSE06 force constants in VASP (84 atoms): 2,096 s on 16 vCPUs (AMD EPYC).", "PBEsol relaxation in VASP (84 atoms): 104 s on 16 vCPUs (AMD EPYC).", "PBEsol force constants in VASP (84 atoms): 326 s on 16 vCPUs (AMD EPYC)."]}